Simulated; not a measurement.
{"formula": "MnInGaO4", "space_group": "Imma", "property": "refractive index and optical absorption", "method": {"name": "r²SCAN+U by independent particles, moved to HSE06's gap, without excitons, local fields, phonons or spin–orbit coupling", "program": "dft", "known_error": "We have no test on magnets, and in our tests on 54 other crystals with direct gaps over 1.2 eV, it missed the refractive index measured below the gap by 3% on average."}, "notes": ["Spin–orbit coupling, which is left out, may change the gap and this spectrum.", "HSE06 can hold up moments and open a false gap in a compound that is really a metal, as many with one d electron or a mixed valence are.", "The onsets share the error of HSE06's gap. In our tests on eight chalcogenides of divalent manganese, HSE06 missed the measured gap by 0.3 eV on average, and was about 1 eV too narrow in the one oxide.", "The remaining notes are on the crystal's structure and ground state.", "In our tests on oxides of divalent Mn or Ni, the gap in r²SCAN with a U was mostly too narrow, by up to 1.8 eV.", "r²SCAN+U can choose the wrong magnetic order, or give one to a crystal that really has none."], "caution": "Some of these results are doubtful; see the notes after them.", "values": {"refractive_index_at_long_wavelengths": 1.98, "electronic_permittivity": 3.94, "refractive_index_at_589_nm": 2.05, "refractive_index_at_589_nm_by_polarisation": {"along a": 2.03, "along b": 2.07, "along c": 2.06}, "birefringence_at_long_wavelengths": 0.037, "birefringence_at_589_nm": 0.045, "abbe_number": null, "onset_of_direct_absorption_at_1_per_μm_eV": 2.71, "onset_above_band_gap_eV": 1.27, "onset_of_direct_absorption_at_10_per_μm_eV": 4.1, "direct_absorption_at_589_nm_per_μm": 0.34, "efficiency_of_an_ideal_solar_cell_0.5_μm_thick_by_direct_absorption_percent": 9.5}, "structure": {"cell": {"a": 6.041, "b": 6.292, "c": 8.705}, "sites": [["Mn", "4c", 0.25, 0.25, 0.25], ["In", "4a", 0, 0, 0], ["Ga", "4e", 0, 0.25, 0.633], ["O", "8h", 0, -0.001, 0.2484], ["O", "8i", 0.2494, 0.25, 0.9986]], "relaxed_in": "r²SCAN+U (U = 1.7 eV on Mn)", "starting_structure": "a calculated one from the Alexandria database"}, "ground_state": {"method": "r²SCAN+U", "program": "dft", "energy_above_hull_meV_per_atom": 52, "magnetic_order": "antiferromagnetic"}, "notes_on_the_results": {"notes": ["Every transition is moved up by 0.91 eV, which makes the least direct gap 1.44 eV, as in HSE06. That is also its band gap.", "The transition across r²SCAN+U's least direct gap is forbidden or nearly so: its Kane energy 2|p|²/m is under 0.01 eV. The first transition at that point whose mean Kane energy is 1 eV or more lies 2.12 eV higher.", "Direct absorption that is under 1 per μm, but can still matter in a thick piece, begins at the least direct gap of 1.44 eV.", "Some polarisation reaches 1 per μm at 2.68 eV, and at 2.78 eV all of them do, a spread of 0.10 eV. By axis, it is first reached at 2.78 eV along a, 2.69 eV along b and 2.68 eV along c.", "Up to 8 eV, the mean ε₂, smoothed by 0.1 eV, has a peak of 1.8 at 4.8 eV.", "Light of 589 nm lies above the direct gap, so the index there is the real part of a complex one, which we haven't tested and which can change fast with the wavelength. The mean index rises by 0.0414 from 656 to 486 nm, for an Abbe number of 25.4, which doesn't count, since the crystal absorbs at or near those wavelengths.", "Sunlight (AM1.5G) offers 31.4 mA/cm² above the band gap of 1.44 eV, of which a film 500 nm thick on a mirror, with no reflection at its front, absorbs 9.3. With only the radiative loss of a perfect absorber with that gap, a film's efficiency would be 9.5%. That is as uncertain as the absorption near the edge.", "The shift exceeds the gap that it corrects, so the strength of the absorption near the edge is uncertain. Where that absorption is strong, the index is uncertain too, even at long wavelengths. In a magnet one shift for all transitions is crude, and those within an ion's own shell, which colour many such crystals, are missing."]}, "run_times": {"this_property": ["HSE06 single point with band energies (28 atoms, 24 k-points, bands at 4 k-points, spin-polarised): 75 s on 16 vCPUs (AMD EPYC).", "r²SCAN+U single point with independent-particle optics (28 atoms, 120 k-points, 60-point k-mesh for the optics, 226 bands, k·p interpolation between the k-points, spin-polarised): 88 s on 16 vCPUs (AMD EPYC).", "r²SCAN+U single point with independent-particle optics (28 atoms, 120 k-points, 1 k-point for the optics, 55 empty bands, spin-polarised): 64 s on 16 vCPUs (AMD EPYC).", "Together these used 61 vCPU-minutes."]}}